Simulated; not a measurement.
{"formula": "GaAl3P4", "space_group": "P-43m", "property": "a dopant's or impurity's charge states, levels and formation energy", "of": {"defect": "O on P's site"}, "series": ["Guests on P's site in GaAl3P4 (P-43m)", "O on P's site in different crystals"], "results": {"r²SCAN": {"method": {"name": "r²SCAN supercell at one k-point, searched from several starting structures in PBEsol, corrected for its size, and set against HSE06's band edges, with the energies of the states that are stable or nearly so from a larger supercell of 96 atoms", "program": "VASP 6.6.1 for the supercells and the alignment of the band edges, and our DFT code for the host's permittivities, gap in HSE06 and competing phases, with our own scripts for the search, the relaxations and the size correction", "known_error": "As it's run here, 16 levels of single donors were 0.12 eV from measured ones on average, or 39% of their mean depth. It gave no value for 4 more, which may be the harder ones. The tests of the method as it's run here weren't blind: the calculation, and our rules for which values count, were refined after results on those cases had been seen, though nothing was fitted to them. With earlier builds and no larger supercell, a blind test missed our pass mark on 20 donors, whose depths were 0.15 eV from measured ones on average (75% of the mean depth). Formation energies were checked only for 8 interstitial 3d metals in Si, and were 0.43 eV (16%) from measured ones on average, and mostly too low.", "formation_energies": "They are VASP's, all raised by 0.08 eV, which is our DFT code's difference from it on single points at a charge of +1, each with its own elements. That is because VASP's PAW files here are lighter."}, "values": {"host_band_gap_in_HSE06_eV": 2.31, "stable_charges": null, "transition_levels": [{"charges": "+1/0", "above_valence_band_eV": null, "below_conduction_band_eV": null}, {"charges": "0/-1", "above_valence_band_eV": null, "below_conduction_band_eV": null}], "formation_energy_with_fermi_level_at_valence_band_top_eV": {"+1": 1.16, "0": null, "-1": 4.59}, "formation_energy_with_fermi_level_in_mid_gap_eV": null, "growth_for_these_energies": {"favours_the_defect": "most", "chemical_potentials_from_elements_at_0_K_eV": {"O": -5.22, "P": -1.05}, "in_equilibrium_with": ["elemental Ga", "solid GaP from the Materials Project", "solid AlP from the Materials Project", "solid Al₂O₃ from the Materials Project"]}, "unpaired_electrons": {"+1": 0, "0": 1, "-1": 0}}, "bader_charges": {"method": "Bader's partition of r²SCAN's density in our DFT code, on VASP's structures and spins, in units of e. They are usually much smaller than formal charges.", "by_the_cell's_charge": {"+1": {"guest": -1.76, "atom_that_it_replaces": -1.89, "nearest_neighbours": [{"element": "Al", "count": 3, "mean_charge": 2.28, "in_the_perfect_crystal": 2.21}]}, "−1": {"guest": -1.8, "atom_that_it_replaces": -1.89, "nearest_neighbours": [{"element": "Al", "count": 3, "mean_charge": 2.23, "in_the_perfect_crystal": 2.21}]}}}, "second_code": {"method": "Our DFT code repeated the stable states in r²SCAN as single points on VASP's structures and spins, with its own PAW files and its own energies of the elements. It then searched each for a lower electronic state, with the spin free and the atoms held. The structures, the band edges, any change in a larger supercell and any hydrogen-like estimate are taken from the first calculation, so those aren't checked. For a localised carrier only the closed shell at its structure was repeated, since its energy is taken from that.", "search_by_charge": {"+1": "It found no state more than 0.05 eV lower.", "−1": "It found no state more than 0.05 eV lower."}}}, "HSE06": {"method": {"name": "HSE06 supercell at one k-point, with the atoms relaxed from where r²SCAN left them after a search in PBEsol, and corrected for its size, with r²SCAN's changes of energy in a larger supercell of 96 atoms", "program": "Our DFT code, after the semilocal runs in VASP 6.6.1, with our own scripts for the search, the relaxations and the size correction", "known_error": "As it's run here, 19 levels of single donors were 0.10 eV from measured ones on average, or 32% of their mean depth. It gave no value for 1 more, which may be the harder ones. The tests of the method as it's run here weren't blind: the calculation, and our rules for which values count, were refined after results on those cases had been seen, though nothing was fitted to them. With an earlier build of VASP, no larger supercell and the atoms held, a blind test missed our pass mark on 20 donors, whose depths were 0.13 eV from measured ones on average (59% of the mean depth)."}, "values": {"host_band_gap_eV": 2.31, "stable_charges": [1, 0, -1], "transition_levels": [{"charges": "+1/0", "above_valence_band_eV": 1.65, "below_conduction_band_eV": 0.66}, {"charges": "0/-1", "above_valence_band_eV": 1.79, "below_conduction_band_eV": 0.52}], "capture_of_a_carrier": {"charge_before": 0, "captures": "hole", "zero_phonon_line_eV": 1.65, "relaxation_energy_eV": 0.55, "mean_phonon_energy_meV": 33, "huang_rhys_factor": 16.5, "classical_barrier_to_nonradiative_capture_eV": 0.55, "emission_peak_if_radiative_eV": 1.1, "emission_width_at_300_K_eV": 0.42}}}, "DD-RSH-CAM": {"method": {"name": "DD-RSH-CAM supercell at one k-point, with the atoms relaxed from where r²SCAN left them after a search in PBEsol, and corrected for its size, with r²SCAN's changes of energy in a larger supercell of 96 atoms", "program": "Our DFT code, after the semilocal runs in VASP 6.6.1, with our own scripts for the search, the relaxations and the size correction", "known_error": "As it's run here, 20 levels of single donors were 0.15 eV from measured ones on average, or 50% of their mean depth, and mostly too deep. The tests of the method as it's run here weren't blind: the calculation, and our rules for which values count, were refined after results on those cases had been seen, though nothing was fitted to them. With an earlier build of VASP, no larger supercell and the atoms held, a blind test missed our pass mark on 17 donors, whose depths were 0.19 eV from measured ones on average (79% of the mean depth)."}, "values": {"host_band_gap_eV": 2.46, "stable_charges": [1, 0, -1], "transition_levels": [{"charges": "+1/0", "above_valence_band_eV": 1.72, "below_conduction_band_eV": 0.74}, {"charges": "0/-1", "above_valence_band_eV": 1.87, "below_conduction_band_eV": 0.59}], "capture_of_a_carrier": {"charge_before": 0, "captures": "hole", "zero_phonon_line_eV": 1.72, "relaxation_energy_eV": 0.54, "mean_phonon_energy_meV": 33, "huang_rhys_factor": 16.5, "classical_barrier_to_nonradiative_capture_eV": 0.65, "emission_peak_if_radiative_eV": 1.19, "emission_width_at_300_K_eV": 0.42}}}}, "agreement": "The functionals HSE06 and DD-RSH-CAM agree that this defect can turn positive (a donor level) or negative (an acceptor level), and that it is stable at a charge of +1, 0 and −1. A level counts here however deep it is, and needn't dope the crystal. The defect has no settled list of charges in r²SCAN. Of the levels that can be compared, (+1/0) differs most: HSE06 and DD-RSH-CAM put it 71% and 70% of the way up their gaps, and differ by 1% of the gap. Levels that aren't settled in r²SCAN are left out of this comparison, and may differ more. These results aren't independent: the hybrids start from r²SCAN's structures and spins, or from each other's, and try no other charge, and r²SCAN takes HSE06's band edges.", "formation_energy_from_the_elements_in_mid_gap": {"about": "The guest comes from its element at 0 K, and any atom that it replaces returns to its own, so no compound limits their chemical potentials. The Fermi level is in the middle of HSE06's gap, and each method has its own lowest charge there. The elements have r²SCAN's structures and magnetic orders in each method, but for weak moments and moves worth under 0.05 eV, and any change that r²SCAN found in a larger supercell is added in each. Unless it's noted otherwise, the r²SCAN and rev-vdW-DF2 values are VASP's, shifted by our DFT code's difference from it on single points in r²SCAN. The HSE06 value comes from the same code and supercells as its levels, with no dispersion forces. The rev-vdW-DF2 value comes from single points in VASP on r²SCAN's structures and spins, at each charge within 0.5 eV of the lowest in r²SCAN. HSE06's and rev-vdW-DF2's formation energies haven't been checked against measurements.", "r²SCAN": {"no_value": "It isn't settled in this method."}, "HSE06": {"program": "our DFT code", "charge": 1, "energy_eV": -1.62, "by_charge_with_fermi_level_at_valence_band_top_eV": {"+1": -2.78, "0": -1.13, "−1": 0.66}}, "rev-vdW-DF2": {"no_value": "It isn't settled in this method."}}, "explaining_quantities": {"about": "These are for the first supercell, and the charges that came out stable, except those whose energy is only an estimate. Each functional relaxes from the last one's structure, and stops once it's predicted to gain under 8 meV more (16 in r²SCAN, after its first step), so distances may be a few hundredths of an Å off its own minimum, or still the last one's. One k-point can split bonds that should be equal, by as much as 6% for a soft centre in a narrow gap, and so a splitting of that size doesn't show a real distortion. A guest's move off its site may be false too. Orbitals are Kohn–Sham ones at the supercell's one k-point, which misses the band edges, and count from that functional's own valence-band top with no correction for the cell's charge, so they aren't transition levels. The nearest atoms needn't all be bonded.", "host_band_edges_on_r²SCAN's_structure_with_the_mean_potentials_aligned": {"r²SCAN": {"valence_band_top_eV": 0.0, "conduction_band_bottom_eV": 1.94}, "HSE06": {"valence_band_top_eV": -0.29, "conduction_band_bottom_eV": 2.02}}, "host_static_permittivity_in_r²SCAN_principal_values": [10.0, 10.0, 10.0], "r²SCAN": {"moments_and_shares": "within VASP's atomic spheres", "nearest_atoms_of_the_replaced_atom_Å": {"Al": [2.37, 2.37, 2.37], "Ga": [2.37]}, "by_charge": {"+1": {"is_settled": false, "no_atom_moved_in_this_functional": true, "nearest_atoms_Å": {"Al": [1.93, 1.93, 1.93], "Ga": [3.37]}, "guest_off_its_site_Å": 0.5, "largest_move_of_a_host_atom_Å": 0.5, "the_cell's_moment_μB": 0, "highest_filled_orbital": {"eV": -0.47, "percent_on_the_guest": 0}, "lowest_empty_orbital": {"eV": 1.81, "percent_on_the_guest": 6}}, "0": {"is_settled": false, "nearest_atoms_Å": {"Al": [1.9, 1.9, 1.93], "Ga": [3.09]}, "guest_off_its_site_Å": 0.64, "largest_move_of_a_host_atom_Å": 0.34, "percent_of_the_trapped_carrier_on_the_guest": 9}, "-1": {"is_settled": false, "nearest_atoms_Å": {"Al": [1.85, 1.85, 1.95], "Ga": [2.99]}, "guest_off_its_site_Å": 0.84, "largest_move_of_a_host_atom_Å": 0.72, "the_cell's_moment_μB": 0, "highest_filled_orbital": {"eV": 0.64, "percent_on_the_guest": 12}, "lowest_empty_orbital": {"eV": 2.4, "percent_on_the_guest": 2}}}}, "HSE06": {"moments_and_shares": "Hirshfeld's and Voronoi's, in our DFT code", "nearest_atoms_of_the_replaced_atom_Å": {"Al": [2.37, 2.37, 2.37], "Ga": [2.37]}, "by_charge": {"+1": {"nearest_atoms_Å": {"Al": [1.93, 1.93, 1.93], "Ga": [3.4]}, "guest_off_its_site_Å": 0.51, "largest_move_of_a_host_atom_Å": 0.52, "the_cell's_moment_μB": 0, "highest_filled_orbital": {"eV": -0.51, "percent_on_the_guest": 0}, "lowest_empty_orbital": {"eV": 2.26, "percent_on_the_guest": 6}}, "0": {"nearest_atoms_Å": {"Al": [1.9, 1.91, 1.91], "Ga": [3.11]}, "guest_off_its_site_Å": 0.65, "largest_move_of_a_host_atom_Å": 0.34, "the_cell's_moment_μB": 1, "moment_on_the_guest_μB": 0.07, "highest_filled_orbital": {"eV": 1.23, "percent_on_the_guest": 9}, "lowest_empty_orbital": {"eV": 2.37, "percent_on_the_guest": 8}}, "-1": {"nearest_atoms_Å": {"Al": [1.85, 1.85, 1.95], "Ga": [2.99]}, "guest_off_its_site_Å": 0.85, "largest_move_of_a_host_atom_Å": 0.74, "the_cell's_moment_μB": 0, "highest_filled_orbital": {"eV": 0.6, "percent_on_the_guest": 8}, "lowest_empty_orbital": {"eV": 2.8, "percent_on_the_guest": 1}}}}, "DD-RSH-CAM": {"moments_and_shares": "Hirshfeld's and Voronoi's, in our DFT code", "nearest_atoms_of_the_replaced_atom_Å": {"Al": [2.37, 2.37, 2.37], "Ga": [2.38]}, "by_charge": {"+1": {"nearest_atoms_Å": {"Al": [1.92, 1.92, 1.92], "Ga": [3.39]}, "guest_off_its_site_Å": 0.5, "largest_move_of_a_host_atom_Å": 0.51, "the_cell's_moment_μB": 0, "highest_filled_orbital": {"eV": -0.5, "percent_on_the_guest": 0}, "lowest_empty_orbital": {"eV": 2.43, "percent_on_the_guest": 6}}, "0": {"nearest_atoms_Å": {"Al": [1.89, 1.9, 1.9], "Ga": [3.1]}, "guest_off_its_site_Å": 0.64, "largest_move_of_a_host_atom_Å": 0.35, "the_cell's_moment_μB": 1, "moment_on_the_guest_μB": 0.07, "highest_filled_orbital": {"eV": 1.23, "percent_on_the_guest": 9}, "lowest_empty_orbital": {"eV": 2.51, "percent_on_the_guest": 8}}, "-1": {"nearest_atoms_Å": {"Al": [1.84, 1.84, 1.95], "Ga": [2.99]}, "guest_off_its_site_Å": 0.84, "largest_move_of_a_host_atom_Å": 0.74, "the_cell's_moment_μB": 0, "highest_filled_orbital": {"eV": 0.62, "percent_on_the_guest": 7}, "lowest_empty_orbital": {"eV": 2.98, "percent_on_the_guest": 1}}}}}, "structure": {"host": {"relaxed_in": "r²SCAN", "relaxed_by": "our DFT code", "cell": {"a": 5.473}, "sites": [["Ga", "1a", 0, 0, 0], ["Al", "3c", 0, 0.5, 0.5], ["P", "4e", 0.2502, 0.2502, 0.2502]], "starting_structure": "an ordered model of a disordered alloy, made by putting other elements into a structure from the Materials Project or the Crystallography Open Database and relaxing it with the learned potential PET-OMat"}, "defect_in_r²SCAN": {"supercell_vectors_Å": [[-5.473, -5.473, 5.473], [-5.473, 5.473, 5.473], [-5.473, 0.0, -10.945]], "the_16_nearest_atoms_from_the_guest_by_charge_Å": {"+1, not settled": [["Al", 0.96, -1.37, 0.95], ["Al", 0.97, 0.95, -1.37], ["Al", -1.37, 0.96, 0.97], ["Ga", -1.95, -1.96, -1.93], ["P", 2.44, -0.26, 2.43], ["P", -0.25, 2.44, 2.44], ["P", 2.44, 2.44, -0.26], ["P", -0.26, 2.35, -2.9], ["P", -0.28, -2.91, 2.35], ["P", -2.91, 2.36, -0.26], ["P", 2.36, -2.91, -0.28], ["P", 2.37, -0.27, -2.94], ["P", -2.93, -0.26, 2.38], ["Al", 3.84, 1.09, 1.08], ["Al", 1.1, 1.09, 3.84], ["Al", 1.1, 3.84, 1.1]], "0, not settled": [["Al", 0.86, -1.45, 0.87], ["Al", 0.88, 0.88, -1.44], ["Al", -1.47, 0.88, 0.89], ["Ga", -1.79, -1.8, -1.76], ["P", 2.35, -0.34, 2.37], ["P", 2.35, 2.37, -0.34], ["P", -0.35, 2.37, 2.37], ["P", -0.35, 2.27, -2.98], ["P", 2.26, -3.0, -0.36], ["P", -0.38, -3.0, 2.27], ["P", 2.27, -0.36, -3.01], ["P", -3.02, 2.28, -0.34], ["P", -3.04, -0.35, 2.29], ["Al", 3.74, 1.01, 1.01], ["Al", 1.0, 1.01, 3.76], ["Al", 1.0, 3.76, 1.01]], "-1, not settled": [["Al", 0.91, 0.72, -1.45], ["Al", -1.44, 0.72, 0.91], ["Al", 0.54, -1.8, 0.54], ["Ga", -1.41, -2.23, -1.41], ["P", -0.32, 2.12, 2.43], ["P", 2.24, -0.72, 2.23], ["P", 2.42, 2.13, -0.33], ["P", -0.33, 2.02, -3.01], ["P", -3.01, 2.03, -0.34], ["P", 2.24, -0.66, -2.96], ["P", -2.94, -0.66, 2.27], ["Al", 1.04, 3.48, 1.03], ["Al", 3.72, 0.69, 1.03], ["Al", 1.05, 0.68, 3.73], ["P", -0.37, -3.34, 2.27], ["P", 2.28, -3.34, -0.35]]}}}, "notes": {"on all the methods": ["Charges from +1 to −1 were calculated, in a supercell of 48 atoms whose images lie 9.5 Å apart. There, at one mean-value k-point, away from Γ, VASP relaxed 42 defect structures with PBEsol, and then, with r²SCAN, the best at each charge that the defect held. A relaxation stops, often at its first step in the second functional, once it is predicted to gain under 4 meV more in the first or 8 meV in the second (16 after its first step), and that gain is counted. One that runs out of steps may have up to 50 meV left. The size correction (after Kumagai and Oba) uses a static permittivity of 10.0. Of the structures in PBEsol, 28 began from random distortions, at charges of +1, 0 and −1. Where PBEsol left other forms near the best there, the lowest few were relaxed in r²SCAN too. Last, three in PBEsol began from the best structure of a nearby charge. That stage found no clearly lower state that is counted.", "Only the nearest neighbours are listed, so longer bonds may be left out.", "Every value leaves out spin–orbit coupling, which in r²SCAN narrows the host's gap by 0.02 eV (1%).", "The host was relaxed with its symmetry kept. On a coarser k-mesh that both codes took, VASP's gap with the supercell's PAW files differs from our DFT code's in HSE06 by +0.003 eV (+0.1%), and in DD-RSH-CAM by +0.009 eV (+0.4%).", "DD-RSH-CAM's share of exact exchange comes from the electronic permittivity in r²SCAN, and wasn't made self-consistent. Fitted to the screening in the random-phase approximation on r²SCAN's bands, its inverse range is 1.24 Å⁻¹.", "The search can still miss a lower structure. In 91 settled defects of a random sample, twelve further random starting structures at each charge that they held lowered the least energy at some Fermi level by over 0.1 eV in 11, in r²SCAN's first supercell. The median of those falls was 0.4 eV (17% of the gap), and the largest 1.9 eV. Counting unstable charges too, 27 of 424 states fell by over 0.1 eV. This record's values include no such further random structures.", "To scale any error here, 0.1 eV is 4.3% of this crystal's gap in HSE06. The tests and other runs of ours that the methods' notes cite mostly used earlier builds of the programs."], "on r²SCAN": ["Aligned by the mean electrostatic potential, HSE06's valence-band top lies 0.29 eV below r²SCAN's, and its conduction-band bottom 0.08 eV above r²SCAN's, whose gap is 1.94 eV with the supercell's settings. Unless it is said below, a deep level stays put while those edges move, so its depth changes by that edge's shift.", "With r²SCAN, VASP also relaxed the states that are stable or nearly so in a larger supercell, of 96 atoms whose images lie 13.4 Å apart, and corrected them likewise. That changed their energies by +0.04 eV at +1, −0.01 eV at 0, −0.01 eV at 0 with the electron trapped and −0.01 eV at −1. The results include those changes, while the structures and the relaxation that follows a capture are the first cell's. Any other charge takes the change of the nearest one that was repeated without a trapped carrier. Counting from the valence-band top, the first cell alone gave (+1/0) at 1.51 eV; (0/−1) unsettled at 1.97 eV. Not all of that is settled.", "The charges' crossing (+1/−1) lies 1.71 eV above the valence-band top.", "At a charge of +1, it has 3 Al at 1.93 Å, where P had 1 Ga at 2.37 Å and 3 Al at 2.37 Å (of which 1 Ga is now 3.37 Å away), and lies 0.5 Å off the site. At a charge of −1, it has 3 Al at 1.85 to 1.95 Å, where P had 1 Ga at 2.37 Å and 3 Al at 2.37 Å (of which 1 Ga is now 2.99 Å away), and lies 0.8 Å off the site, and one Al atom has moved 0.7 Å towards the defect's site. At a charge of 0 the defect has the localised electron. 46% of its orbital is on one Ga, with 9% on one O and 21% in all on three P nearby. The Ga's 3 bonds to P, of 2.32 Å, lengthen by 0.07 Å. The Ga moves 0.45 Å relative to those neighbours.", "These energies put the crystal 3 meV per atom above its competing phases of other formulas, which is within the functional's error, so it is taken as level with them, which narrows the chemical potentials' range or fixes them.", "The following capture's numbers are only for information, and aren't settled, since the energy of one of its two charges isn't. At a charge of 0 the defect can capture a hole from the valence-band top, which frees 1.45 eV. The atoms then move, by 3.6 amu^½ Å in mass-weighted distance, and give 0.53 eV to phonons, so the emission peaks at 0.92 eV. Of that relaxation, 0.05 eV is the correction for the cell's size, mostly for the ions' polarisation beyond it. The motion and its forces are only those within the cell. By the forces that set off that motion, the phonons' mean energy is 33 meV, and so the Huang–Rhys factor is 16. That makes the band 0.31 eV wide at half its height in the cold, and 0.41 eV at 300 K. The two states' parabolas cross 0.40 eV up, which is the classical barrier to capture without light. Any error in HSE06's gap passes into these energies.", "At a charge of 0 the electron is loosely trapped. In our tests such ones came out up to 1.1 eV deeper than in HSE06, so that charge's energy and levels aren't settled. That charge may be the lowest in mid-gap, so the energy there isn't settled.", "These numbers aren't settled, and are only for information. The charges that came out stable are +1, 0 and −1. With the Fermi level at the valence-band top, the formation energy came out at 2.62 eV at a charge of 0. A localised carrier's energy is from an orbital of the distorted cell without it, and moves with its band edge from r²SCAN to HSE06. Counted from the valence-band top, the runs put the level (+1/0) at 1.45 eV and the level (0/−1) at 1.98 eV. In mid-gap the formation energy came out at 2.32 eV.", "O₂ is taken as no richer than at 1000 K and 1 bar, and all else is at 0 K.", "The chemical potentials rest on energies at 0 K in r²SCAN, by our DFT code, of the elements, the host and any competing phases, each relaxed within its symmetry and searched for lower magnetic states in small cells. Those phases were picked from lists of known and predicted crystals by earlier calculations and learned potentials' estimates, so one may have been missed. Unmeasured cells that seem to be only the host with a little of the guest weren't counted."], "on HSE06": ["Our DFT code then relaxed the perfect cell and four of the defect's structures in HSE06, on the same lattice. The perfect cell's atoms hardly moved. The valence-band top and the gap of 2.31 eV are HSE06's by our DFT code for the crystal's own cell, whose atoms were relaxed likewise, but on a k-mesh and with its symmetry kept. That hardly changed the gap.", "At each structure's end our DFT code searched for a lower electronic state, with the net spin free. The atoms were held in that search, so it can miss a state that is lower only once they have moved. For the states that count it found none more than 0.03 eV lower.", "With r²SCAN, VASP also relaxed the states that are stable or nearly so in a larger supercell, of 96 atoms whose images lie 13.4 Å apart, and corrected them likewise. That changed their energies by +0.04 eV at +1, −0.01 eV at 0 and −0.01 eV at −1. HSE06 wasn't run in that cell, and its energies at those charges are given the same changes. Any other charge takes the change of the nearest one that was repeated without a trapped carrier. Where its own electron is spread and not trapped, that state takes the change of the one without it.", "As the Fermi level rises through the gap, the defect's charge goes from +1 to 0, then −1. (+1/0) lies 1.65 eV above the valence-band top and 0.66 eV below the conduction-band bottom. (0/−1) lies 1.79 eV above the valence-band top and 0.52 eV below the conduction-band bottom.", "Counting from the valence-band top, the study from r²SCAN's energies, in the same gap, has (+1/0) at 1.45 eV; (0/−1) unsettled at 1.98 eV. That study's energy at a charge of 0 isn't plain r²SCAN's, whose self-interaction tends to spread a carrier. The trapped electron's energy is taken from its orbital, as calculated in the same structure without that carrier. Not all of that study's levels are settled.", "At a charge of +1, it has 3 Al at 1.93 Å, where P had 1 Ga at 2.37 Å and 3 Al at 2.37 Å (of which 1 Ga is now 3.40 Å away), and lies 0.5 Å off the site. At a charge of 0, with one unpaired electron and 39% of the atoms' spin on one Ga, it has 3 Al at 1.91 Å, where P had 1 Ga at 2.37 Å and 3 Al at 2.37 Å (of which 1 Ga is now 3.11 Å away), and lies 0.6 Å off the site. At a charge of −1, it has 3 Al at 1.85 to 1.95 Å, where P had 1 Ga at 2.37 Å and 3 Al at 2.37 Å (of which 1 Ga is now 2.99 Å away), and lies 0.9 Å off the site, and one Al atom has moved 0.7 Å towards the defect's site.", "The defect's own relaxation in HSE06 gained 0.00 eV at +1, 0.00 eV at 0 and 0.01 eV at −1. With self-interaction taken out, the study in r²SCAN traps an electron 0.85 eV from the conduction-band bottom, at a charge of 0. Methods can differ by half an eV or more on such a carrier, even on one structure.", "At a charge of 0 the defect can capture a hole from the valence-band top, which frees 1.65 eV. The atoms then move, by 3.6 amu^½ Å in mass-weighted distance, and give 0.55 eV to phonons, so the emission peaks at 1.10 eV. Of that relaxation, 0.05 eV is the correction for the cell's size, mostly for the ions' polarisation beyond it. The motion and its forces are only those within the cell. By the forces that set off that motion, the phonons' mean energy is 33 meV, and so the Huang–Rhys factor is 16. That makes the band 0.32 eV wide at half its height in the cold, and 0.42 eV at 300 K. The two states' parabolas cross 0.55 eV up, which is the classical barrier to capture without light. Any error in HSE06's gap passes into these energies. Stiff modes rule the phonons' mean energy, so the Huang–Rhys factor is a lower bound. This hybrid's light, as it's calculated here, wasn't checked against measurement.", "The charge 0 is stable by only 0.07 eV, which is within this method's error, so it may not be stable at all."], "on DD-RSH-CAM": ["Our DFT code then relaxed the perfect cell and four of the defect's structures in DD-RSH-CAM, on the same lattice. The perfect cell's atoms moved by up to 0.01 Å, which gained 0.01 eV, and the defect's structures were given the same moves beforehand. The valence-band top and the gap of 2.46 eV are DD-RSH-CAM's by our DFT code for the crystal's own cell, whose atoms were relaxed likewise, but on a k-mesh and with its symmetry kept. That widened the gap by 0.01 eV. DD-RSH-CAM's share of exact exchange falls from 100% at short range to 13% at long range, which is the inverse of the crystal's electronic permittivity, and is half way between at 0.4 Å.", "At each structure's end our DFT code searched for a lower electronic state, with the net spin free. The atoms were held in that search, so it can miss a state that is lower only once they have moved. For the states that count it found none more than 0.03 eV lower.", "With r²SCAN, VASP also relaxed the states that are stable or nearly so in a larger supercell, of 96 atoms whose images lie 13.4 Å apart, and corrected them likewise. That changed their energies by +0.04 eV at +1, −0.01 eV at 0 and −0.01 eV at −1. DD-RSH-CAM wasn't run in that cell, and its energies at those charges are given the same changes. Any other charge takes the change of the nearest one that was repeated without a trapped carrier. Where its own electron is spread and not trapped, that state takes the change of the one without it.", "As the Fermi level rises through the gap, the defect's charge goes from +1 to 0, then −1. (+1/0) lies 1.72 eV above the valence-band top and 0.74 eV below the conduction-band bottom. (0/−1) lies 1.87 eV above the valence-band top and 0.59 eV below the conduction-band bottom.", "Counting from the valence-band top, the study from r²SCAN's energies, in HSE06's gap of 2.3 eV, has (+1/0) at 1.45 eV; (0/−1) unsettled at 1.98 eV. That puts (+1/0) 0.85 eV below HSE06's conduction-band bottom. That study's energy at a charge of 0 isn't plain r²SCAN's, whose self-interaction tends to spread a carrier. The trapped electron's energy is taken from its orbital, as calculated in the same structure without that carrier. Not all of that study's levels are settled.", "At a charge of +1, it has 3 Al at 1.92 Å, where P had 3 Al at 2.37 Å and 1 Ga at 2.38 Å (of which 1 Ga is now 3.39 Å away), and lies 0.5 Å off the site. At a charge of 0, with one unpaired electron and 37% of the atoms' spin on one Ga, it has 3 Al at 1.90 Å, where P had 3 Al at 2.37 Å and 1 Ga at 2.38 Å (of which 1 Ga is now 3.10 Å away), and lies 0.6 Å off the site. At a charge of −1, it has 3 Al at 1.84 to 1.95 Å, where P had 3 Al at 2.37 Å and 1 Ga at 2.38 Å (of which 1 Ga is now 2.99 Å away), and lies 0.8 Å off the site, and one Al atom has moved 0.7 Å towards the defect's site.", "The defect's own relaxation in DD-RSH-CAM gained 0.01 eV at +1, 0.02 eV at 0 and 0.02 eV at −1. With self-interaction taken out, the study in r²SCAN traps an electron 0.85 eV from the conduction-band bottom, at a charge of 0. Methods can differ by half an eV or more on such a carrier, even on one structure.", "At a charge of 0 the defect can capture a hole from the valence-band top, which frees 1.72 eV. The atoms then move, by 3.7 amu^½ Å in mass-weighted distance, and give 0.54 eV to phonons, so the emission peaks at 1.19 eV. Of that relaxation, 0.05 eV is the correction for the cell's size, mostly for the ions' polarisation beyond it. The motion and its forces are only those within the cell. By the forces that set off that motion, the phonons' mean energy is 33 meV, and so the Huang–Rhys factor is 17. That makes the band 0.31 eV wide at half its height in the cold, and 0.42 eV at 300 K. The two states' parabolas cross 0.65 eV up, which is the classical barrier to capture without light. Any error in DD-RSH-CAM's gap passes into these energies. Stiff modes rule the phonons' mean energy, so the Huang–Rhys factor is a lower bound. This hybrid's light, as it's calculated here, wasn't checked against measurement.", "The charge 0 is stable by only 0.08 eV, which is within this method's error, so it may not be stable at all."]}, "run_times": ["HSE06 single point, with a search for lower states, in our DFT code, 2 runs (48 atoms): 68 to 150 s each on 8 vCPUs (AMD EPYC).", "HSE06 relaxation, with a search for lower states, in our DFT code, 5 runs (48 atoms): 184 to 323 s each on 8 vCPUs (AMD EPYC, Intel Xeon).", "HSE06 band edges of the host in our DFT code, 2 runs (8 atoms): 11 to 13 s each on 16 vCPUs (AMD EPYC, Intel Xeon).", "HSE06 relaxation of the host's own cell in our DFT code (8 atoms): 13 s on 8 vCPUs (AMD EPYC).", "DD-RSH-CAM single point, with a search for lower states, in our DFT code, 2 runs (48 atoms): 119 to 390 s each on 8 vCPUs (AMD EPYC, Intel Xeon).", "DD-RSH-CAM relaxation, with a search for lower states, in our DFT code, 5 runs (48 atoms): 116 to 654 s each on 8 vCPUs (AMD EPYC, Intel Xeon).", "DD-RSH-CAM band edges of the host in our DFT code, 2 runs (8 atoms): 14 to 20 s each on 16 vCPUs (AMD EPYC, Intel Xeon).", "DD-RSH-CAM relaxation of the host's own cell in our DFT code (8 atoms): 17 s on 8 vCPUs (AMD EPYC).", "HSE06 single point of a reference in our DFT code, 2 runs (2 to 4 atoms): 10 to 20 s each on 8 vCPUs (AMD EPYC).", "r²SCAN single point, with a search for lower states, in our DFT code, 4 runs (48 atoms): 25 to 107 s each on 8 vCPUs (AMD EPYC, Intel Xeon).", "r²SCAN single point of a reference in our DFT code, 2 runs (2 to 4 atoms): 3 to 9 s each on 8 vCPUs (AMD EPYC)."]}